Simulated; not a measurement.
{"series": "On CaF₂(111), a reagent hands one Cl to one Ca atom, and leaves with one of the surface's halogen atoms", "what_changes": "the reagent", "about": "These values are gathered from the members' own records, and the series may have further members that aren't given here. A pair of members is compared in the methods that have both. The methods disagree on it if two put it in opposite orders, each by more than any stated margin, and it's otherwise too close to tell if one is within that margin. Signs are counted likewise. A percentage is null where the mean size is within the margin. Agreement between methods doesn't show that they're right.", "quantities": [{"quantity": "the barrier from the lowest earlier minimum on the surface to the saddle, in eV", "methods_and_checks": ["A model of a step in thermal atomic layer etching. Materials and reagents are varied systematically, so this pair needn't be a known or workable etch. A star marks what is bound to the surface. Each gas is the one written molecule, though some would condense or form dimers, as those of Al and Ga do strongly. Plane-wave PAW DFT on slabs in the DFT code, with no zero-point terms. A learned potential proposed the structures, r²SCAN+rVV10 converged them, and any other method is a single point on those. This sort missed our check against the temperatures at which chlorosilanes begin to exchange Cl for F on fluoride powders, which tests only an order. Over 14 cases, the path's highest point over the free reagent in r²SCAN+rVV10 put 16 of 22 like pairs (73%) in the measured order, where the mark was 75% and chance gives 50%. No other reagent or sort of surface was tested. Si(CH₃)₄, which doesn't react, lay above SiCl₄ on 5 of the 5 fluorides that have both values, where the mark was 5 of 6. No single step's measured barrier was found. RPBE has no dispersion term, so can put a state that dispersion binds, as it does a large adsorbed molecule, far too high. The methods' agreement is therefore also counted without it. A search with twice the effort and another seed led DFT to a highest saddle or a product over 0.1 eV lower in 8 of 28 repeated cases (by up to 1.19 eV), and to another sort of outcome in 3. On bare oxides alone, it found a lower one in 4 of 7. "], "members": [{"member": "AlCl(CH₃)₂", "note": "F* + AlCl(CH₃)₂ → Cl* + AlF(CH₃)₂. Al goes to a bridging F of the same Ca atom. The Al–F bond is already made at the path's start, and its forming may have a barrier. In r²SCAN+rVV10 this path's own products lie 0.5 eV above the saddle. In r²SCAN+rVV10 another proposed path, which wasn't followed, has a saddle 0.6 eV lower. Its own record lists a doubt.", "r²SCAN+rVV10": 0.91, "HSE06-D3(BJ)": 0.93, "rev-vdW-DF2": 0.85, "RPBE": 0.8, "ωB97M-V": 0.9}, {"member": "BCl₃", "note": "F* + BCl₃ → Cl* + BFCl₂. B goes to a bridging F of the same Ca atom. The B–F bond forms before the path's start. Any barrier on the way into that adduct is unknown. In r²SCAN+rVV10 this path's own products lie 0.2 eV above the saddle. Its own record lists a doubt. Its saddle is very loose, or another motion's.", "r²SCAN+rVV10": 0.32, "HSE06-D3(BJ)": 0.31, "rev-vdW-DF2": 0.3, "RPBE": 0.18, "ωB97M-V": 0.33}, {"member": "HCl", "note": "F* + HCl → Cl* + HF. H goes to a bridging F of the same Ca atom. The H–F bond is already made at the path's start, and its forming may have a barrier. In r²SCAN+rVV10 this path's own products lie 0.2 eV above the saddle.", "r²SCAN+rVV10": 0.1, "HSE06-D3(BJ)": 0.09, "rev-vdW-DF2": 0.13, "RPBE": 0.14, "ωB97M-V": 0.08}, {"member": "SiCl₂(CH₃)₂", "note": "F* + SiCl₂(CH₃)₂ → Cl* + SiFCl(CH₃)₂. Si goes to a bridging F of the same Ca atom. Its own record lists a doubt.", "r²SCAN+rVV10": 0.46, "HSE06-D3(BJ)": 0.45, "rev-vdW-DF2": 0.55, "RPBE": 0.86, "ωB97M-V": 0.52}, {"member": "SiCl₄", "note": "F* + SiCl₄ → Cl* + SiFCl₃. Si goes to a bridging F of the same Ca atom.", "r²SCAN+rVV10": 0.36, "HSE06-D3(BJ)": 0.37, "rev-vdW-DF2": 0.49, "RPBE": 0.83, "ωB97M-V": 0.4}, {"member": "SiHCl(CH₃)₂", "note": "F* + SiHCl(CH₃)₂ → Cl* + SiHF(CH₃)₂. Si goes to a bridging F of the same Ca atom. Another pose relaxed to a reacted state, so there may be an easier way. Its own record lists a doubt.", "r²SCAN+rVV10": 0.56, "HSE06-D3(BJ)": 0.56, "rev-vdW-DF2": 0.63, "RPBE": 0.92, "ωB97M-V": 0.61}, {"member": "TiCl₄", "note": "F* + TiCl₄ → Cl* + TiFCl₃. Ti goes to a bridging F of the same Ca atom. The Ti–F bond is already made at the path's start, and its forming may have a barrier. In r²SCAN+rVV10 this path's own products lie 0.2 eV above the saddle. Its own record lists a doubt. Its saddle is very loose, or another motion's. ", "r²SCAN+rVV10": 0.5, "HSE06-D3(BJ)": 0.45, "rev-vdW-DF2": 0.48, "RPBE": 0.38, "ωB97M-V": 0.51}], "agreement": {"margin": 0.03, "all methods but RPBE": {"on_each_member's_sign": {"agree": 7, "disagree": 0}, "on_each_pair's_order": {"agree": 19, "disagree": 1, "too_close_to_tell": 1}}, "all methods": {"on_each_member's_sign": {"agree": 7, "disagree": 0}, "on_each_pair's_order": {"agree": 15, "disagree": 4, "too_close_to_tell": 2}}, "HSE06-D3(BJ) against r²SCAN+rVV10": {"on_each_member's_sign": {"agree": 7, "disagree": 0}, "on_each_pair's_order": {"agree": 20, "disagree": 0, "too_close_to_tell": 1}, "mean_difference": -0.00714, "mean_absolute_difference_as_percent_of_the_mean_size": 3.4, "mean_absolute_difference_in_changes_between_members_as_percent_of_their_mean_size": 8.5}, "rev-vdW-DF2 against r²SCAN+rVV10": {"on_each_member's_sign": {"agree": 7, "disagree": 0}, "on_each_pair's_order": {"agree": 19, "disagree": 1, "too_close_to_tell": 1}, "mean_difference": 0.0314, "mean_absolute_difference_as_percent_of_the_mean_size": 13.1, "mean_absolute_difference_in_changes_between_members_as_percent_of_their_mean_size": 28.9}, "ωB97M-V against r²SCAN+rVV10": {"on_each_member's_sign": {"agree": 7, "disagree": 0}, "on_each_pair's_order": {"agree": 20, "disagree": 0, "too_close_to_tell": 1}, "mean_difference": 0.02, "mean_absolute_difference_as_percent_of_the_mean_size": 6.2, "mean_absolute_difference_in_changes_between_members_as_percent_of_their_mean_size": 12.8}, "RPBE against r²SCAN+rVV10": {"on_each_member's_sign": {"agree": 7, "disagree": 0}, "on_each_pair's_order": {"agree": 15, "disagree": 4, "too_close_to_tell": 2}, "mean_difference": 0.129, "mean_absolute_difference_as_percent_of_the_mean_size": 51.1, "mean_absolute_difference_in_changes_between_members_as_percent_of_their_mean_size": 109.5}}}, {"quantity": "the largest rise on the whole way from the reactants to the products, any desorption included, in eV", "methods_and_checks": ["A model of a step in thermal atomic layer etching. Materials and reagents are varied systematically, so this pair needn't be a known or workable etch. A star marks what is bound to the surface. Each gas is the one written molecule, though some would condense or form dimers, as those of Al and Ga do strongly. Plane-wave PAW DFT on slabs in the DFT code, with no zero-point terms. A learned potential proposed the structures, r²SCAN+rVV10 converged them, and any other method is a single point on those. This sort missed our check against the temperatures at which chlorosilanes begin to exchange Cl for F on fluoride powders, which tests only an order. Over 14 cases, the path's highest point over the free reagent in r²SCAN+rVV10 put 16 of 22 like pairs (73%) in the measured order, where the mark was 75% and chance gives 50%. No other reagent or sort of surface was tested. Si(CH₃)₄, which doesn't react, lay above SiCl₄ on 5 of the 5 fluorides that have both values, where the mark was 5 of 6. No single step's measured barrier was found. RPBE has no dispersion term, so can put a state that dispersion binds, as it does a large adsorbed molecule, far too high. The methods' agreement is therefore also counted without it. A search with twice the effort and another seed led DFT to a highest saddle or a product over 0.1 eV lower in 8 of 28 repeated cases (by up to 1.19 eV), and to another sort of outcome in 3. On bare oxides alone, it found a lower one in 4 of 7. "], "members": [{"member": "AlCl(CH₃)₂", "note": "F* + AlCl(CH₃)₂ → Cl* + AlF(CH₃)₂. Al goes to a bridging F of the same Ca atom. The Al–F bond is already made at the path's start, and its forming may have a barrier. In r²SCAN+rVV10 this path's own products lie 0.5 eV above the saddle. In r²SCAN+rVV10 another proposed path, which wasn't followed, has a saddle 0.6 eV lower. Its own record lists a doubt.", "r²SCAN+rVV10": 1.9, "HSE06-D3(BJ)": 1.93, "rev-vdW-DF2": 1.58, "RPBE": 0.81, "ωB97M-V": 1.79}, {"member": "BCl₃", "note": "F* + BCl₃ → Cl* + BFCl₂. B goes to a bridging F of the same Ca atom. The B–F bond forms before the path's start. Any barrier on the way into that adduct is unknown. In r²SCAN+rVV10 this path's own products lie 0.2 eV above the saddle. In r²SCAN+rVV10 it is the leaving molecule's desorption (with any later settling of the surface), after the exchange, from the most strongly bound state that a separate search found, into which no path was calculated. Along the path alone it's 0.56 eV. Its own record lists a doubt.", "r²SCAN+rVV10": 1.35, "HSE06-D3(BJ)": 1.37, "rev-vdW-DF2": 1.05, "RPBE": 0.18, "ωB97M-V": 1.29}, {"member": "HCl", "note": "F* + HCl → Cl* + HF. H goes to a bridging F of the same Ca atom. The H–F bond is already made at the path's start, and its forming may have a barrier. In r²SCAN+rVV10 this path's own products lie 0.2 eV above the saddle. In r²SCAN+rVV10 it is the leaving molecule's desorption (with any later settling of the surface), after the exchange, from the most strongly bound state that a separate search found, into which no path was calculated. Along the path alone it's 0.46 eV.", "r²SCAN+rVV10": 0.74, "HSE06-D3(BJ)": 0.68, "rev-vdW-DF2": 0.64, "RPBE": 0.34, "ωB97M-V": 0.6}, {"member": "SiCl₂(CH₃)₂", "note": "F* + SiCl₂(CH₃)₂ → Cl* + SiFCl(CH₃)₂. Si goes to a bridging F of the same Ca atom. Its own record lists a doubt.", "r²SCAN+rVV10": 0.56, "HSE06-D3(BJ)": 0.63, "rev-vdW-DF2": 0.55, "RPBE": 1.21, "ωB97M-V": 0.54}, {"member": "SiCl₄", "note": "F* + SiCl₄ → Cl* + SiFCl₃. Si goes to a bridging F of the same Ca atom.", "r²SCAN+rVV10": 0.52, "HSE06-D3(BJ)": 0.59, "rev-vdW-DF2": 0.49, "RPBE": 1.13, "ωB97M-V": 0.5}, {"member": "SiHCl(CH₃)₂", "note": "F* + SiHCl(CH₃)₂ → Cl* + SiHF(CH₃)₂. Si goes to a bridging F of the same Ca atom. Another pose relaxed to a reacted state, so there may be an easier way. Its own record lists a doubt.", "r²SCAN+rVV10": 0.56, "HSE06-D3(BJ)": 0.56, "rev-vdW-DF2": 0.63, "RPBE": 1.13, "ωB97M-V": 0.61}, {"member": "TiCl₄", "note": "F* + TiCl₄ → Cl* + TiFCl₃. Ti goes to a bridging F of the same Ca atom. The Ti–F bond is already made at the path's start, and its forming may have a barrier. In r²SCAN+rVV10 this path's own products lie 0.2 eV above the saddle. In r²SCAN+rVV10 it is the leaving molecule's desorption (with any later settling of the surface), after the exchange, from the most strongly bound state that a separate search found, into which no path was calculated. Along the path alone it's 1.14 eV. Its own record lists a doubt.", "r²SCAN+rVV10": 1.28, "HSE06-D3(BJ)": 1.37, "rev-vdW-DF2": 0.94, "RPBE": 0.53, "ωB97M-V": 1.19}], "agreement": {"margin": 0.03, "all methods but RPBE": {"on_each_member's_sign": {"agree": 7, "disagree": 0}, "on_each_pair's_order": {"agree": 17, "disagree": 1, "too_close_to_tell": 3}}, "all methods": {"on_each_member's_sign": {"agree": 7, "disagree": 0}, "on_each_pair's_order": {"agree": 5, "disagree": 15, "too_close_to_tell": 1}}, "HSE06-D3(BJ) against r²SCAN+rVV10": {"on_each_member's_sign": {"agree": 7, "disagree": 0}, "on_each_pair's_order": {"agree": 18, "disagree": 0, "too_close_to_tell": 3}, "mean_difference": 0.0314, "mean_absolute_difference_as_percent_of_the_mean_size": 4.9, "mean_absolute_difference_in_changes_between_members_as_percent_of_their_mean_size": 9.9}, "rev-vdW-DF2 against r²SCAN+rVV10": {"on_each_member's_sign": {"agree": 7, "disagree": 0}, "on_each_pair's_order": {"agree": 19, "disagree": 0, "too_close_to_tell": 2}, "mean_difference": -0.147, "mean_absolute_difference_as_percent_of_the_mean_size": 16.9, "mean_absolute_difference_in_changes_between_members_as_percent_of_their_mean_size": 32.9}, "ωB97M-V against r²SCAN+rVV10": {"on_each_member's_sign": {"agree": 7, "disagree": 0}, "on_each_pair's_order": {"agree": 19, "disagree": 0, "too_close_to_tell": 2}, "mean_difference": -0.0557, "mean_absolute_difference_as_percent_of_the_mean_size": 7.1, "mean_absolute_difference_in_changes_between_members_as_percent_of_their_mean_size": 12.7}, "RPBE against r²SCAN+rVV10": {"on_each_member's_sign": {"agree": 7, "disagree": 0}, "on_each_pair's_order": {"agree": 5, "disagree": 14, "too_close_to_tell": 2}, "mean_difference": -0.226, "mean_absolute_difference_as_percent_of_the_mean_size": 75.8, "mean_absolute_difference_in_changes_between_members_as_percent_of_their_mean_size": 158.1}}}, {"quantity": "the saddle's energy from the gas, in eV", "methods_and_checks": ["A model of a step in thermal atomic layer etching. Materials and reagents are varied systematically, so this pair needn't be a known or workable etch. A star marks what is bound to the surface. Each gas is the one written molecule, though some would condense or form dimers, as those of Al and Ga do strongly. Plane-wave PAW DFT on slabs in the DFT code, with no zero-point terms. A learned potential proposed the structures, r²SCAN+rVV10 converged them, and any other method is a single point on those. This sort missed our check against the temperatures at which chlorosilanes begin to exchange Cl for F on fluoride powders, which tests only an order. Over 14 cases, the path's highest point over the free reagent in r²SCAN+rVV10 put 16 of 22 like pairs (73%) in the measured order, where the mark was 75% and chance gives 50%. No other reagent or sort of surface was tested. Si(CH₃)₄, which doesn't react, lay above SiCl₄ on 5 of the 5 fluorides that have both values, where the mark was 5 of 6. No single step's measured barrier was found. RPBE has no dispersion term, so can put a state that dispersion binds, as it does a large adsorbed molecule, far too high. The methods' agreement is therefore also counted without it. A search with twice the effort and another seed led DFT to a highest saddle or a product over 0.1 eV lower in 8 of 28 repeated cases (by up to 1.19 eV), and to another sort of outcome in 3. On bare oxides alone, it found a lower one in 4 of 7. "], "members": [{"member": "AlCl(CH₃)₂", "note": "F* + AlCl(CH₃)₂ → Cl* + AlF(CH₃)₂. Al goes to a bridging F of the same Ca atom. The Al–F bond is already made at the path's start, and its forming may have a barrier. In r²SCAN+rVV10 this path's own products lie 0.5 eV above the saddle. In r²SCAN+rVV10 another proposed path, which wasn't followed, has a saddle 0.6 eV lower. Its own record lists a doubt.", "r²SCAN+rVV10": -0.93, "HSE06-D3(BJ)": -0.99, "rev-vdW-DF2": -0.65, "RPBE": 0.2, "ωB97M-V": -0.84}, {"member": "BCl₃", "note": "F* + BCl₃ → Cl* + BFCl₂. B goes to a bridging F of the same Ca atom. The B–F bond forms before the path's start. Any barrier on the way into that adduct is unknown. In r²SCAN+rVV10 this path's own products lie 0.2 eV above the saddle. Its own record lists a doubt. Its saddle is very loose, or another motion's.", "r²SCAN+rVV10": -1.04, "HSE06-D3(BJ)": -1.15, "rev-vdW-DF2": -0.76, "RPBE": 0.03, "ωB97M-V": -0.99}, {"member": "HCl", "note": "F* + HCl → Cl* + HF. H goes to a bridging F of the same Ca atom. The H–F bond is already made at the path's start, and its forming may have a barrier. In r²SCAN+rVV10 this path's own products lie 0.2 eV above the saddle.", "r²SCAN+rVV10": -0.35, "HSE06-D3(BJ)": -0.38, "rev-vdW-DF2": -0.2, "RPBE": 0.16, "ωB97M-V": -0.18}, {"member": "SiCl₂(CH₃)₂", "note": "F* + SiCl₂(CH₃)₂ → Cl* + SiFCl(CH₃)₂. Si goes to a bridging F of the same Ca atom. Its own record lists a doubt.", "r²SCAN+rVV10": -0.02, "HSE06-D3(BJ)": -0.14, "rev-vdW-DF2": 0.2, "RPBE": 1.21, "ωB97M-V": 0.05}, {"member": "SiCl₄", "note": "F* + SiCl₄ → Cl* + SiFCl₃. Si goes to a bridging F of the same Ca atom.", "r²SCAN+rVV10": -0.15, "HSE06-D3(BJ)": -0.28, "rev-vdW-DF2": 0.11, "RPBE": 1.13, "ωB97M-V": -0.09}, {"member": "SiHCl(CH₃)₂", "note": "F* + SiHCl(CH₃)₂ → Cl* + SiHF(CH₃)₂. Si goes to a bridging F of the same Ca atom. Another pose relaxed to a reacted state, so there may be an easier way. Its own record lists a doubt.", "r²SCAN+rVV10": 0.14, "HSE06-D3(BJ)": 0.03, "rev-vdW-DF2": 0.3, "RPBE": 1.13, "ωB97M-V": 0.2}, {"member": "TiCl₄", "note": "F* + TiCl₄ → Cl* + TiFCl₃. Ti goes to a bridging F of the same Ca atom. The Ti–F bond is already made at the path's start, and its forming may have a barrier. In r²SCAN+rVV10 this path's own products lie 0.2 eV above the saddle. Its own record lists a doubt. Its saddle is very loose, or another motion's. ", "r²SCAN+rVV10": -0.65, "HSE06-D3(BJ)": -0.85, "rev-vdW-DF2": -0.36, "RPBE": 0.53, "ωB97M-V": -0.57}], "agreement": {"margin": 0.03, "all methods but RPBE": {"on_each_member's_sign": {"agree": 4, "disagree": 2, "too_close_to_tell": 1}, "on_each_pair's_order": {"agree": 21, "disagree": 0}}, "all methods": {"on_each_member's_sign": {"agree": 0, "disagree": 5, "too_close_to_tell": 2}, "on_each_pair's_order": {"agree": 17, "disagree": 3, "too_close_to_tell": 1}}, "HSE06-D3(BJ) against r²SCAN+rVV10": {"on_each_member's_sign": {"agree": 5, "disagree": 0, "too_close_to_tell": 2}, "on_each_pair's_order": {"agree": 21, "disagree": 0}, "mean_difference": -0.109, "mean_absolute_difference_as_percent_of_the_mean_size": 23.2, "mean_absolute_difference_in_changes_between_members_as_percent_of_their_mean_size": 11.3}, "rev-vdW-DF2 against r²SCAN+rVV10": {"on_each_member's_sign": {"agree": 5, "disagree": 1, "too_close_to_tell": 1}, "on_each_pair's_order": {"agree": 21, "disagree": 0}, "mean_difference": 0.234, "mean_absolute_difference_as_percent_of_the_mean_size": 50.0, "mean_absolute_difference_in_changes_between_members_as_percent_of_their_mean_size": 12.3}, "ωB97M-V against r²SCAN+rVV10": {"on_each_member's_sign": {"agree": 6, "disagree": 0, "too_close_to_tell": 1}, "on_each_pair's_order": {"agree": 21, "disagree": 0}, "mean_difference": 0.0829, "mean_absolute_difference_as_percent_of_the_mean_size": 17.7, "mean_absolute_difference_in_changes_between_members_as_percent_of_their_mean_size": 7.5}, "RPBE against r²SCAN+rVV10": {"on_each_member's_sign": {"agree": 1, "disagree": 4, "too_close_to_tell": 2}, "on_each_pair's_order": {"agree": 17, "disagree": 3, "too_close_to_tell": 1}, "mean_difference": 1.06, "mean_absolute_difference_as_percent_of_the_mean_size": 225.3, "mean_absolute_difference_in_changes_between_members_as_percent_of_their_mean_size": 49.5}}}, {"quantity": "the adsorption energy, in eV", "methods_and_checks": ["A model of a step in thermal atomic layer etching. Materials and reagents are varied systematically, so this pair needn't be a known or workable etch. A star marks what is bound to the surface. Each gas is the one written molecule, though some would condense or form dimers, as those of Al and Ga do strongly. Plane-wave PAW DFT on slabs in the DFT code, with no zero-point terms. A learned potential proposed the structures, r²SCAN+rVV10 converged them, and any other method is a single point on those. This sort missed our check against the temperatures at which chlorosilanes begin to exchange Cl for F on fluoride powders, which tests only an order. Over 14 cases, the path's highest point over the free reagent in r²SCAN+rVV10 put 16 of 22 like pairs (73%) in the measured order, where the mark was 75% and chance gives 50%. No other reagent or sort of surface was tested. Si(CH₃)₄, which doesn't react, lay above SiCl₄ on 5 of the 5 fluorides that have both values, where the mark was 5 of 6. No single step's measured barrier was found. RPBE has no dispersion term, so can put a state that dispersion binds, as it does a large adsorbed molecule, far too high. The methods' agreement is therefore also counted without it. A search with twice the effort and another seed led DFT to a highest saddle or a product over 0.1 eV lower in 8 of 28 repeated cases (by up to 1.19 eV), and to another sort of outcome in 3. On bare oxides alone, it found a lower one in 4 of 7. "], "members": [{"member": "AlCl(CH₃)₂", "note": "F* + AlCl(CH₃)₂ → Cl* + AlF(CH₃)₂. The gas is bound as an adduct, by its Al to the surface's F. Its own record lists a doubt.", "r²SCAN+rVV10": -1.84, "HSE06-D3(BJ)": -1.92, "rev-vdW-DF2": -1.5, "RPBE": -0.6, "ωB97M-V": -1.74}, {"member": "BCl₃", "note": "F* + BCl₃ → Cl* + BFCl₂. The gas is bound as an adduct, by its B to the surface's F. Its own record lists a doubt.", "r²SCAN+rVV10": -1.36, "HSE06-D3(BJ)": -1.46, "rev-vdW-DF2": -1.06, "RPBE": -0.15, "ωB97M-V": -1.33}, {"member": "HCl", "note": "F* + HCl → Cl* + HF.", "r²SCAN+rVV10": -0.45, "HSE06-D3(BJ)": -0.47, "rev-vdW-DF2": -0.33, "RPBE": 0.02, "ωB97M-V": -0.26}, {"member": "SiCl₂(CH₃)₂", "note": "F* + SiCl₂(CH₃)₂ → Cl* + SiFCl(CH₃)₂. Its own record lists a doubt.", "r²SCAN+rVV10": -0.48, "HSE06-D3(BJ)": -0.59, "rev-vdW-DF2": -0.36, "RPBE": 0.35, "ωB97M-V": -0.47}, {"member": "SiCl₄", "note": "F* + SiCl₄ → Cl* + SiFCl₃. The gas is bound as an adduct, by its Si to the surface's F.", "r²SCAN+rVV10": -0.51, "HSE06-D3(BJ)": -0.66, "rev-vdW-DF2": -0.28, "RPBE": 0.7, "ωB97M-V": -0.45}, {"member": "SiHCl(CH₃)₂", "note": "F* + SiHCl(CH₃)₂ → Cl* + SiHF(CH₃)₂. Its own record lists a doubt.", "r²SCAN+rVV10": -0.42, "HSE06-D3(BJ)": -0.53, "rev-vdW-DF2": -0.33, "RPBE": 0.21, "ωB97M-V": -0.42}, {"member": "TiCl₄", "note": "F* + TiCl₄ → Cl* + TiFCl₃. The gas is bound as an adduct, by its Ti to the surface's F. Its own record lists a doubt.", "r²SCAN+rVV10": -1.15, "HSE06-D3(BJ)": -1.3, "rev-vdW-DF2": -0.84, "RPBE": 0.15, "ωB97M-V": -1.08}], "agreement": {"margin": 0.03, "all methods but RPBE": {"on_each_member's_sign": {"agree": 7, "disagree": 0}, "on_each_pair's_order": {"agree": 15, "disagree": 3, "too_close_to_tell": 3}}, "all methods": {"on_each_member's_sign": {"agree": 2, "disagree": 4, "too_close_to_tell": 1}, "on_each_pair's_order": {"agree": 14, "disagree": 7}}, "HSE06-D3(BJ) against r²SCAN+rVV10": {"on_each_member's_sign": {"agree": 7, "disagree": 0}, "on_each_pair's_order": {"agree": 18, "disagree": 0, "too_close_to_tell": 3}, "mean_difference": -0.103, "mean_absolute_difference_as_percent_of_the_mean_size": 11.6, "mean_absolute_difference_in_changes_between_members_as_percent_of_their_mean_size": 8.0}, "rev-vdW-DF2 against r²SCAN+rVV10": {"on_each_member's_sign": {"agree": 7, "disagree": 0}, "on_each_pair's_order": {"agree": 15, "disagree": 2, "too_close_to_tell": 4}, "mean_difference": 0.216, "mean_absolute_difference_as_percent_of_the_mean_size": 24.3, "mean_absolute_difference_in_changes_between_members_as_percent_of_their_mean_size": 19.4}, "ωB97M-V against r²SCAN+rVV10": {"on_each_member's_sign": {"agree": 7, "disagree": 0}, "on_each_pair's_order": {"agree": 17, "disagree": 0, "too_close_to_tell": 4}, "mean_difference": 0.0657, "mean_absolute_difference_as_percent_of_the_mean_size": 7.4, "mean_absolute_difference_in_changes_between_members_as_percent_of_their_mean_size": 11.7}, "RPBE against r²SCAN+rVV10": {"on_each_member's_sign": {"agree": 2, "disagree": 4, "too_close_to_tell": 1}, "on_each_pair's_order": {"agree": 14, "disagree": 4, "too_close_to_tell": 3}, "mean_difference": 0.984, "mean_absolute_difference_as_percent_of_the_mean_size": 111.0, "mean_absolute_difference_in_changes_between_members_as_percent_of_their_mean_size": 60.6}}}, {"quantity": "the reaction energy, in eV", "methods_and_checks": ["A model of a step in thermal atomic layer etching. Materials and reagents are varied systematically, so this pair needn't be a known or workable etch. A star marks what is bound to the surface. Each gas is the one written molecule, though some would condense or form dimers, as those of Al and Ga do strongly. Plane-wave PAW DFT on slabs in the DFT code, with no zero-point terms. A learned potential proposed the structures, r²SCAN+rVV10 converged them, and any other method is a single point on those. This sort missed our check against the temperatures at which chlorosilanes begin to exchange Cl for F on fluoride powders, which tests only an order. Over 14 cases, the path's highest point over the free reagent in r²SCAN+rVV10 put 16 of 22 like pairs (73%) in the measured order, where the mark was 75% and chance gives 50%. No other reagent or sort of surface was tested. Si(CH₃)₄, which doesn't react, lay above SiCl₄ on 5 of the 5 fluorides that have both values, where the mark was 5 of 6. No single step's measured barrier was found. RPBE has no dispersion term, so can put a state that dispersion binds, as it does a large adsorbed molecule, far too high. The methods' agreement is therefore also counted without it. A search with twice the effort and another seed led DFT to a highest saddle or a product over 0.1 eV lower in 8 of 28 repeated cases (by up to 1.19 eV), and to another sort of outcome in 3. On bare oxides alone, it found a lower one in 4 of 7. "], "members": [{"member": "AlCl(CH₃)₂", "note": "F* + AlCl(CH₃)₂ → Cl* + AlF(CH₃)₂. Its own record lists a doubt.", "r²SCAN+rVV10": -0.41, "HSE06-D3(BJ)": -0.47, "rev-vdW-DF2": -0.35, "RPBE": -0.2, "ωB97M-V": -0.42}, {"member": "BCl₃", "note": "F* + BCl₃ → Cl* + BFCl₂. Its own record lists a doubt.", "r²SCAN+rVV10": -0.8, "HSE06-D3(BJ)": -0.87, "rev-vdW-DF2": -0.66, "RPBE": -0.53, "ωB97M-V": -0.82}, {"member": "HCl", "note": "F* + HCl → Cl* + HF.", "r²SCAN+rVV10": -0.19, "HSE06-D3(BJ)": -0.33, "rev-vdW-DF2": -0.11, "RPBE": 0.01, "ωB97M-V": -0.2}, {"member": "SiCl₂(CH₃)₂", "note": "F* + SiCl₂(CH₃)₂ → Cl* + SiFCl(CH₃)₂. Its own record lists a doubt.", "r²SCAN+rVV10": -0.66, "HSE06-D3(BJ)": -0.7, "rev-vdW-DF2": -0.54, "RPBE": -0.4, "ωB97M-V": -0.66}, {"member": "SiCl₄", "note": "F* + SiCl₄ → Cl* + SiFCl₃.", "r²SCAN+rVV10": -0.73, "HSE06-D3(BJ)": -0.76, "rev-vdW-DF2": -0.59, "RPBE": -0.45, "ωB97M-V": -0.72}, {"member": "SiHCl(CH₃)₂", "note": "F* + SiHCl(CH₃)₂ → Cl* + SiHF(CH₃)₂. Its own record lists a doubt.", "r²SCAN+rVV10": -0.58, "HSE06-D3(BJ)": -0.63, "rev-vdW-DF2": -0.47, "RPBE": -0.32, "ωB97M-V": -0.58}, {"member": "TiCl₄", "note": "F* + TiCl₄ → Cl* + TiFCl₃. Its own record lists a doubt.", "r²SCAN+rVV10": -0.4, "HSE06-D3(BJ)": -0.47, "rev-vdW-DF2": -0.32, "RPBE": -0.25, "ωB97M-V": -0.44}], "agreement": {"margin": 0.03, "all methods but RPBE": {"on_each_member's_sign": {"agree": 7, "disagree": 0}, "on_each_pair's_order": {"agree": 20, "disagree": 0, "too_close_to_tell": 1}}, "all methods": {"on_each_member's_sign": {"agree": 6, "disagree": 0, "too_close_to_tell": 1}, "on_each_pair's_order": {"agree": 20, "disagree": 0, "too_close_to_tell": 1}}, "HSE06-D3(BJ) against r²SCAN+rVV10": {"on_each_member's_sign": {"agree": 7, "disagree": 0}, "on_each_pair's_order": {"agree": 20, "disagree": 0, "too_close_to_tell": 1}, "mean_difference": -0.0657, "mean_absolute_difference_as_percent_of_the_mean_size": 12.2, "mean_absolute_difference_in_changes_between_members_as_percent_of_their_mean_size": 15.0}, "rev-vdW-DF2 against r²SCAN+rVV10": {"on_each_member's_sign": {"agree": 7, "disagree": 0}, "on_each_pair's_order": {"agree": 20, "disagree": 0, "too_close_to_tell": 1}, "mean_difference": 0.104, "mean_absolute_difference_as_percent_of_the_mean_size": 19.4, "mean_absolute_difference_in_changes_between_members_as_percent_of_their_mean_size": 14.6}, "ωB97M-V against r²SCAN+rVV10": {"on_each_member's_sign": {"agree": 7, "disagree": 0}, "on_each_pair's_order": {"agree": 20, "disagree": 0, "too_close_to_tell": 1}, "mean_difference": -0.01, "mean_absolute_difference_as_percent_of_the_mean_size": 2.4, "mean_absolute_difference_in_changes_between_members_as_percent_of_their_mean_size": 7.3}, "RPBE against r²SCAN+rVV10": {"on_each_member's_sign": {"agree": 6, "disagree": 0, "too_close_to_tell": 1}, "on_each_pair's_order": {"agree": 20, "disagree": 0, "too_close_to_tell": 1}, "mean_difference": 0.233, "mean_absolute_difference_as_percent_of_the_mean_size": 43.2, "mean_absolute_difference_in_changes_between_members_as_percent_of_their_mean_size": 21.2}}}]}